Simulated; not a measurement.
{"material": "amorphous SiO₂/largely crystalline HfO₂ with an oxide layer of 75% P and 25% Al", "family": "dipole layers between amorphous silica and largely crystalline hafnia", "design": {"dopant": "P", "codopant": "Al", "share": 25}, "added_cations_1e14_per_cm2": {"Al": 1.81, "P": 5.44}, "method": "Learned potentials made this structure. NEP89 quenched the two films, and PET-MAD relaxed them, and then, with every mass set to 25 u, melted the middle of the stack at 5000 K, held it at 3200 K for 4.5 ps, cooled it to 1400 K in 9 ps and then to 100 K, and relaxed it. r²SCAN at 500 eV (PAW, Γ point, dipole correction) then relaxed it for up to 12 steps, towards 0.12 eV/Å. Atoms tagged 0 stayed where the potentials put them, and those tagged 2 moved as one body. The undoped stacks' and crystalline oxides' values were calculated beforehand in the DFT code, with the same PAW files. A threshold shift is the vacuum step of a blank, which is the same stack with a layer of HfO₂, less this stack's. In trials with P alone, no chain of bonds joined the silica to the hafnia in 3 of 16 cells. The shift of such a cell is that of two separate faces with the oxide between them, and not of a bonded gate stack.", "check_against_measurements": "This method missed its check: for six elements, differences between mean shifts were 0.32 V off, where 0.25 was allowed and predicting no change gives 0.44. That supports a large change's direction, and not its size. The other quantities are unchecked. Measured with Al alone, in other stacks: +40 mV for each 10¹⁴/cm² (Suarez-Segovia et al., IEEE Electron Device Letters), and +0.12 V for 0.56 nm of its oxide (Zheng et al., IEEE Transactions on Electron Devices, 2022). No measured shift was compared for P.", "limits": "There is no silicon channel, gate metal or fixed charge, and the layer was put at the interface by hand. The potentials have no explicit long-range electrostatics. PET-MAD's energies favour large dipoles more than r²SCAN's do, so it probably exaggerates differences between layers. The slab's free faces can set its gap. The melt's height is fixed by an assumed volume for each oxide, which the added thickness mostly repeats.", "note": "This is one small glass. Its step scatters from glass to glass by 0.6 to 1.2 V, depending on the layer, so only the mean of many is a prediction. A state's shares are as the DFT code divides it among the atoms, and another division would give other shares.", "zero_of_the_shifts": "The blank only adds HfO₂ to HfO₂, which should shift nothing, yet its vacuum step lies 0.26 ± 0.05 V from that of the stack with no layer, for an unknown cause. So the zero of these shifts is unsure by about that much, and those from the blank were mostly more negative than the measured ones.", "threshold_shift_of_all_cells_V": {"mean": -0.291, "standard_error": 0.093, "cells": 126, "mean_from_the_stack_with_no_layer": -0.027}, "r2SCAN": {"vacuum_step_hafnia_less_silica_eV": -2.168, "slab_gap_eV": 3.889, "highest_filled_state_shares": {"O": 0.95, "Si": 0.01, "Hf": 0.0, "Al": 0.0, "P": 0.03}, "lowest_empty_state_shares": {"O": 0.38, "Si": 0.0, "Hf": 0.62, "Al": 0.0, "P": 0.0}, "threshold_shift_V": 0.307, "largest_force_left_eV_per_angstrom": 0.083, "dopants": {"Al": {"effective_coordination_number": 4.18, "oxygen_bond_angstrom": 1.783, "share_of_its_oxygens_on_Si": 0.11, "share_of_its_oxygens_on_Hf": 0.22}, "P": {"effective_coordination_number": 3.94, "oxygen_bond_angstrom": 1.537, "share_of_its_oxygens_on_Si": 0.09, "share_of_its_oxygens_on_Hf": 0.57}}, "Si_O_Si_bridges": 46, "oxygens_on_one_Si": 4, "O_O_bonds": 0}, "structure_from_the_learned_potentials": {"cell_angstrom": [10.5, 10.5, 30.0], "elements": "O O O O Si O Si O O O O O Si O O Si Si Si O Si Si O O O Si O Si O O Si O O O Si O O O O O Si Si O O Si O O O O O Si Si O O O O O O Si Si O Si O O O Si Si O O Si O O Si O Hf Hf O O O O O O O O O O O O Hf O O Hf Hf O O O Hf Hf O O Hf O Hf Hf O Hf Hf Hf Hf O O Hf O Hf O O O O O O O O O O Hf O O O O Hf Hf Hf Hf O O O O Hf O Hf O O Hf O O O O O Al P O O O P Al O O O O P O P O P O O P O O O O", "tags": "01001111001000010100011011110001001000001110110010001011111100011010110121211222221112211222122211121112112111222212111121112122211212222221211111111111111111111111111111", "positions_angstrom": [[7.958, 3.794, 7.69], [6.368, 8.644, 9.999], [5.118, 6.359, 5.39], [9.864, 5.05, 6.139], [2.824, 9.894, 9.507], [0.661, 2.853, 9.728], [3.622, 7.191, 12.272], [6.434, 10.292, 12.094], [9.252, 0.925, 7.841], [0.346, 1.408, 5.708], [4.641, 3.47, 11.713], [6.62, 9.999, 7.704], [1.799, 3.466, 8.652], [5.679, 4.941, 7.479], [5.818, 0.955, 5.531], [1.139, 8.416, 11.529], [1.825, 1.175, 6.386], [6.022, 8.819, 11.575], [1.164, 7.209, 6.597], [4.845, 2.131, 6.082], [5.746, 4.946, 5.846], [6.323, 3.476, 9.713], [7.06, 2.354, 11.856], [1.703, 10.051, 6.391], [0.972, 1.388, 10.348], [4.301, 6.915, 13.651], [7.624, 6.353, 11.884], [3.745, 5.952, 11.207], [5.318, 7.782, 7.719], [0.31, 5.913, 7.171], [3.46, 8.271, 6.045], [2.014, 7.412, 12.439], [8.858, 8.914, 8.87], [5.643, 9.071, 8.653], [4.463, 8.473, 11.703], [2.117, 8.838, 8.47], [7.311, 4.863, 5.381], [4.976, 3.59, 5.33], [1.847, 2.175, 7.674], [2.095, 8.552, 6.872], [9.47, 7.494, 9.496], [0.125, 9.283, 12.425], [7.991, 0.598, 10.17], [9.296, 1.217, 6.212], [8.215, 5.838, 13.362], [2.907, 3.934, 9.791], [4.357, 10.012, 8.971], [9.771, 6.56, 8.196], [8.536, 6.691, 10.584], [6.4, 3.652, 8.163], [5.002, 7.804, 6.119], [8.697, 2.614, 5.636], [0.33, 7.687, 10.342], [8.28, 0.032, 5.662], [0.014, 0.168, 9.87], [8.885, 0.685, 12.726], [2.38, 4.27, 12.689], [9.082, 0.004, 9.146], [7.613, 0.862, 11.73], [2.303, 9.33, 10.908], [6.719, 10.214, 6.066], [3.318, 1.574, 5.808], [5.481, 2.404, 7.592], [0.843, 1.358, 11.963], [10.466, 0.332, 12.905], [8.514, 4.124, 6.193], [2.433, 0.952, 9.754], [6.064, 8.851, 5.442], [6.205, 3.6, 11.314], [6.664, 5.137, 11.509], [1.253, 4.799, 7.903], [3.372, 4.385, 11.315], [6.352, 2.398, 22.847], [4.014, 9.439, 20.514], [7.816, 2.396, 24.239], [7.363, 7.645, 17.32], [5.043, 9.258, 18.855], [1.098, 5.899, 22.85], [1.099, 9.403, 22.846], [1.101, 2.402, 22.856], [9.074, 9.412, 22.649], [3.862, 7.652, 24.606], [5.029, 0.7, 21.067], [8.512, 4.713, 15.435], [3.603, 4.702, 14.953], [6.669, 4.144, 24.669], [3.826, 9.413, 22.65], [8.89, 2.324, 20.571], [1.744, 7.308, 15.621], [3.861, 4.15, 24.616], [5.238, 7.647, 23.14], [7.821, 5.896, 24.238], [1.063, 5.961, 17.879], [1.424, 7.651, 24.659], [9.077, 2.4, 22.657], [5.232, 0.649, 23.139], [3.754, 6.064, 20.586], [10.246, 0.718, 21.035], [2.66, 0.44, 20.204], [10.483, 0.652, 23.141], [6.362, 0.922, 17.24], [1.079, 7.53, 19.222], [1.002, 0.893, 19.149], [6.674, 7.647, 24.665], [9.254, 9.262, 20.513], [2.129, 0.831, 15.53], [7.821, 9.4, 24.236], [0.689, 4.219, 19.078], [4.829, 2.212, 18.786], [9.934, 2.228, 18.796], [2.571, 5.899, 24.236], [6.348, 9.398, 22.85], [2.569, 2.4, 24.244], [9.108, 4.151, 24.613], [5.22, 5.93, 19.024], [1.417, 0.649, 24.668], [10.134, 4.285, 17.131], [8.925, 9.492, 16.898], [2.058, 2.808, 19.462], [1.916, 5.511, 20.084], [9.108, 0.648, 24.614], [8.178, 0.486, 19.518], [10.134, 3.961, 20.76], [6.226, 7.762, 19.01], [6.666, 0.649, 24.665], [8.452, 2.497, 16.558], [3.859, 0.652, 24.612], [1.42, 4.153, 24.67], [10.486, 7.652, 23.137], [3.753, 2.184, 20.555], [8.337, 0.775, 17.609], [10.485, 4.148, 23.145], [2.704, 7.886, 20.388], [9.076, 5.902, 22.653], [9.113, 7.653, 24.606], [3.828, 5.897, 22.653], [2.57, 9.404, 24.234], [3.826, 2.404, 22.658], [5.233, 4.145, 23.144], [5.098, 7.631, 21.006], [6.35, 5.895, 22.854], [6.017, 4.065, 18.884], [10.45, 7.721, 20.996], [2.358, 8.391, 17.803], [1.23, 0.965, 17.205], [7.771, 4.591, 17.871], [6.374, 5.948, 15.191], [4.617, 6.151, 15.107], [2.804, 8.12, 16.359], [7.561, 8.338, 20.241], [7.205, 3.217, 20.139], [0.355, 9.542, 19.184], [7.322, 5.032, 14.402], [0.596, 6.044, 16.132], [5.678, 3.342, 16.949], [0.553, 0.447, 14.395], [4.122, 7.288, 16.395], [1.103, 4.873, 14.833], [8.868, 7.939, 17.182], [2.983, 9.468, 15.636], [8.675, 3.984, 16.797], [4.612, 4.095, 20.742], [2.341, 4.144, 14.279], [2.262, 2.655, 14.609], [9.509, 7.632, 18.538], [5.18, 1.916, 17.243], [6.693, 3.812, 13.898], [6.911, 7.718, 12.336], [4.009, 1.434, 16.47], [9.586, 7.113, 16.12]]}, "structure_after_r2SCAN": {"cell_angstrom": [10.5, 10.5, 30.0], "elements": "O O O O Si O Si O O O O O Si O O Si Si Si O Si Si O O O Si O Si O O Si O O O Si O O O O O Si Si O O Si O O O O O Si Si O O O O O O Si Si O Si O O O Si Si O O Si O O Si O Hf Hf O O O O O O O O O O O O Hf O O Hf Hf O O O Hf Hf O O Hf O Hf Hf O Hf Hf Hf Hf O O Hf O Hf O O O O O O O O O O Hf O O O O Hf Hf Hf Hf O O O O Hf O Hf O O Hf O O O O O Al P O O O P Al O O O O P O P O P O O P O O O O", "tags": "01001111001000010100011011110001001000001110110010001011111100011010110121211222221112211222122211121112112111222212111121112122211212222221211111111111111111111111111111", "positions_angstrom": [[7.958, 3.794, 7.69], [6.361, 8.644, 10.007], [5.118, 6.359, 5.39], [9.864, 5.05, 6.139], [2.829, 9.895, 9.5], [0.68, 2.864, 9.746], [3.679, 7.11, 12.187], [6.451, 10.299, 12.11], [9.252, 0.925, 7.841], [0.346, 1.408, 5.708], [4.722, 3.486, 11.684], [6.62, 9.999, 7.704], [1.799, 3.466, 8.652], [5.679, 4.941, 7.479], [5.818, 0.955, 5.531], [1.198, 8.379, 11.514], [1.825, 1.175, 6.386], [6.051, 8.821, 11.588], [1.164, 7.209, 6.597], [4.845, 2.131, 6.082], [5.746, 4.946, 5.846], [6.366, 3.458, 9.71], [7.158, 2.354, 11.823], [1.703, 10.051, 6.391], [0.984, 1.389, 10.345], [4.428, 6.613, 13.465], [7.668, 6.371, 11.842], [3.748, 5.948, 11.031], [5.318, 7.782, 7.719], [0.31, 5.913, 7.171], [3.46, 8.271, 6.045], [2.082, 7.366, 12.412], [8.858, 8.914, 8.87], [5.643, 9.071, 8.653], [4.501, 8.458, 11.769], [2.117, 8.838, 8.47], [7.311, 4.863, 5.381], [4.976, 3.59, 5.33], [1.847, 2.175, 7.674], [2.095, 8.552, 6.872], [9.507, 7.511, 9.482], [0.176, 9.24, 12.412], [8.012, 0.564, 10.178], [9.296, 1.217, 6.212], [8.3, 5.806, 13.281], [2.971, 3.871, 9.731], [4.357, 10.012, 8.971], [9.771, 6.56, 8.196], [8.583, 6.722, 10.569], [6.4, 3.652, 8.163], [5.002, 7.804, 6.119], [8.697, 2.614, 5.636], [0.383, 7.682, 10.313], [8.28, 0.032, 5.662], [0.034, 0.17, 9.854], [8.914, 0.629, 12.739], [2.49, 4.224, 12.601], [9.098, -0.0, 9.14], [7.652, 0.843, 11.731], [2.353, 9.316, 10.912], [6.719, 10.214, 6.066], [3.318, 1.574, 5.808], [5.481, 2.404, 7.592], [0.851, 1.337, 11.959], [10.502, 0.287, 12.892], [8.514, 4.124, 6.193], [2.443, 0.95, 9.76], [6.064, 8.851, 5.442], [6.29, 3.607, 11.31], [6.704, 5.17, 11.439], [1.253, 4.799, 7.903], [3.458, 4.366, 11.218], [6.679, 2.146, 22.658], [4.338, 9.197, 20.324], [8.144, 2.144, 24.051], [7.651, 7.512, 17.16], [5.348, 8.999, 18.667], [1.426, 5.646, 22.662], [1.426, 9.151, 22.658], [1.429, 2.149, 22.668], [9.402, 9.159, 22.461], [4.19, 7.4, 24.417], [5.354, 0.449, 20.882], [8.661, 4.506, 15.23], [3.747, 4.518, 14.895], [6.996, 3.892, 24.48], [4.153, 9.16, 22.462], [9.212, 2.087, 20.384], [1.934, 7.041, 15.43], [4.188, 3.898, 24.428], [5.566, 7.394, 22.952], [8.149, 5.643, 24.05], [1.38, 5.732, 17.724], [1.751, 7.399, 24.47], [9.404, 2.147, 22.469], [5.56, 0.396, 22.95], [4.067, 5.808, 20.396], [10.559, 0.489, 20.85], [2.982, 0.19, 20.029], [10.81, 0.399, 22.953], [6.658, 0.664, 17.061], [1.387, 7.311, 19.029], [1.322, 0.661, 18.981], [7.002, 7.394, 24.476], [9.562, 9.012, 20.318], [2.347, 0.643, 15.326], [8.149, 9.148, 24.047], [0.998, 3.979, 18.914], [5.083, 1.937, 18.573], [10.265, 2.025, 18.618], [2.898, 5.646, 24.047], [6.676, 9.146, 22.662], [2.897, 2.148, 24.056], [9.436, 3.898, 24.424], [5.485, 5.683, 18.826], [1.744, 0.396, 24.48], [10.305, 4.199, 16.984], [9.26, 9.31, 16.713], [2.371, 2.568, 19.307], [2.241, 5.233, 19.927], [9.436, 0.396, 24.426], [8.518, 0.247, 19.311], [10.455, 3.719, 20.599], [6.523, 7.505, 18.84], [6.993, 0.396, 24.476], [8.683, 2.356, 16.455], [4.186, 0.399, 24.424], [1.748, 3.9, 24.482], [10.814, 7.399, 22.949], [4.068, 1.93, 20.366], [8.636, 0.583, 17.417], [10.812, 3.896, 22.956], [3.041, 7.629, 20.149], [9.403, 5.649, 22.465], [9.44, 7.4, 24.418], [4.156, 5.644, 22.464], [2.897, 9.151, 24.046], [4.153, 2.151, 22.47], [5.561, 3.893, 22.956], [5.417, 7.382, 20.828], [6.677, 5.642, 22.665], [6.264, 3.805, 18.67], [10.764, 7.478, 20.814], [2.519, 8.248, 17.556], [1.561, 0.775, 17.045], [7.933, 4.496, 17.656], [6.533, 5.845, 15.168], [4.773, 5.964, 14.965], [2.96, 7.926, 16.121], [7.865, 8.093, 20.065], [7.539, 2.933, 19.824], [0.684, 9.316, 19.039], [7.432, 4.961, 14.295], [0.796, 5.793, 16.009], [5.939, 3.067, 16.739], [0.625, 0.387, 14.374], [4.303, 7.157, 16.192], [1.252, 4.578, 14.759], [9.156, 7.767, 17.011], [3.087, 9.243, 15.329], [8.86, 3.857, 16.626], [4.965, 3.832, 20.562], [2.521, 3.957, 14.161], [2.534, 2.446, 14.383], [9.809, 7.456, 18.365], [5.456, 1.636, 17.034], [6.706, 3.815, 13.741], [6.971, 7.731, 12.337], [4.301, 1.136, 16.247], [9.823, 6.897, 15.96]]}, "run_times": ["melt and quench of 2 cells with the learned potential PET-MAD, 64 runs (170 atoms): 2,314 to 6,516 s each on 4 vCPUs (AMD EPYC, Intel Xeon).", "r²SCAN relaxation, 128 runs (170 atoms): 113 to 1,440 s each on 16 vCPUs (AMD EPYC, Intel Xeon).", "HSE06 single point, 3 runs (170 atoms): 576 to 967 s each on 16 vCPUs (AMD EPYC, Intel Xeon)."]}